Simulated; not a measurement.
{"formula": "Y5RuRh2", "space_group": "Pbam", "property": "Mössbauer parameters", "of": {"nucleus": "99Ru"}, "method": {"name": "r²SCAN", "program": "dft", "known_error": "In our tests its isomer shifts missed 11 measured ones by 0.06 mm/s on average, of a range of 1.9."}, "notes": ["The parameters are for atoms at rest. Velocities are for the γ ray of 89.4 keV. The coupling is eQVzz, for the excited level's tabulated quadrupole moment Q of +231 mb (Stone, IAEA, INDC(NDS)-0833, 2021).", "The isomer shift is against Ru metal, from the density at the nucleus by a straight line that is fitted to the measured shifts of 11 sites. Four of those are complex ions, which we calculated in salts of our own choice. We haven't compared this nucleus's calculated couplings with measured ones."], "values": {"sites": {"Ru": {"isomer_shift_mm_per_s": 0.37, "quadrupole_coupling_mm_per_s": -0.79, "Vzz_1e21_V_per_m2": -10.1, "asymmetry": 0.37, "Vzz_axis": "at 56° to its shortest bond (to Y)"}}}, "structure": {"cell": {"a": 7.603, "b": 11.906, "c": 4.216}, "sites": [["Y", "2a", 0, 0, 0], ["Y", "4g", 0.1651, 0.2981, 0], ["Y", "4h", 0.1759, 0.5895, 0.5], ["Ru", "2c", 0, 0.5, 0], ["Rh", "4h", 0.0353, 0.8314, 0.5]], "relaxed_in": "r²SCAN", "starting_structure": "a calculated one from the Alexandria database"}, "ground_state": {"method": "r²SCAN", "program": "dft", "energy_above_hull_meV_per_atom": 50, "magnetic_order": "none"}, "notes_on_the_results": {"notes": ["By Löwdin's projections, Ru's d orbitals hold 7.70 electrons, and dxy + dx²−y² − (dxz + dyz)/2 − dz² is +0.03, with z along the axis of Vzz. These counts move charge from anions to cations, so they compare only between sites with like neighbours, and to about 0.03 electron. A positive imbalance makes Vzz more positive, but uneven p orbitals, which aren't counted, often outweigh it."]}, "run_times": {"this_property": ["r²SCAN single point with electric field gradients, 2 runs (16 atoms): 25 s (480 k-points) and 34 s (240 k-points) on 16 vCPUs (Intel Xeon).", "r²SCAN single point (16 atoms, 240 k-points): 26 s on 16 vCPUs (Intel Xeon).", "Together these used 23 vCPU-minutes."]}}